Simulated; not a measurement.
{"formula": "Cu2CdSnSe2S2", "space_group": "C2", "property": "point defect", "of": {"defect": "Se vacancy"}, "method": {"name": "DD-RSH-CAM supercell at one k-point, with the atoms held where r²SCAN left them after a search in PBEsol, and corrected for its size", "program": "VASP 6.6.1, with our DFT code for the band gap and the permittivities, and pydefect 0.10.1 for the correction", "known_error": "Seven anion vacancies' levels were 0.2 eV from measured ones on average."}, "notes": ["The remaining notes are on the crystal's structure and ground state.", "r²SCAN puts Cu's and Ag's filled d levels too high, so such a compound's gap is typically 0.6 to 1.1 eV too narrow, and can close."], "caution": "Some of these results are doubtful; see the notes after them.", "values": {"host_band_gap_eV": 1.2, "stable_charges": [0], "further_charges_may_be_stable": true, "transition_levels": []}, "structure": {"cell": {"a": 12.514, "b": 5.706, "c": 5.722, "beta": 116.73}, "sites": [["Cu", "4c", 0.2497, 0, 0.7203], ["Cd", "2a", 0, 0.992, 0], ["Sn", "2b", 0, 0.5105, 0.5], ["Se", "4c", 0.143, 0.2598, 0.8858], ["S", "4c", 0.1374, 0.7453, 0.3945]], "relaxed_in": "r²SCAN", "starting_structure": "a calculated one from the Open Quantum Materials Database"}, "ground_state": {"method": "r²SCAN", "program": "our DFT code", "energy_above_hull_meV_per_atom": 16, "magnetic_order": "none"}, "notes_on_the_results": {"notes": ["Those differ slightly, which adds to the error of any difference between the runs, and can by itself fail a check.", "Charges from +2 to 0 were calculated, in a supercell of 48 atoms whose images lie 10.6 Å apart. There, at one mean-value k-point, away from Γ, VASP relaxed six defect structures with PBEsol, and then, with r²SCAN, the best at each charge that the defect held. A relaxation stops, often at its first step in the second functional, once it is predicted to gain under 4 meV more in the first or 8 meV in the second, and that gain is counted. One that runs out of steps may have up to 50 meV left. The size correction (after Kumagai and Oba) uses a static permittivity of 12.2 to 12.8 by axis, from our DFT code's perturbation theory with r²SCAN. That functional gives this crystal a direct gap of only 0.12 eV, so the permittivity is a rough one, from a coarse k-mesh that avoids the points of high symmetry.", "VASP then ran DD-RSH-CAM on one of the defect's structures and on the perfect cell, with the atoms held. Those are the states that were stable in r²SCAN or might become so, and the hybrid hasn't tested any other charge. The valence-band top is the perfect cell's highest level, moved by r²SCAN's step from its k-point to the true top, and the gap of 1.2 eV is DD-RSH-CAM's by our DFT code. These values leave out spin–orbit coupling, which hardly changes the ground state's gap. DD-RSH-CAM's share of exact exchange falls from 100% at short range to 8% at long range, which is the inverse of the crystal's electronic permittivity, and is half way between at 0.4 Å. In our tests DD-RSH-CAM gives Cu₂O its measured gap, but makes those of CuCl, CuBr and CuI 0.5 to 0.8 eV too wide.", "The defect is neutral at every Fermi level, with no level found in the gap. No positive state was found to be stable in the gap. No negative state was found to be stable in the gap.", "Counting from the valence-band top, the study from r²SCAN's energies, in HSE06's gap of 0.9 eV, has no level in the gap.", "At a charge of 0, its 2 nearest Cu (at first 2.45 Å away) move about 0.55 Å outwards, its nearest Sn (at first 2.56 Å away) moves about 0.55 Å inwards, and its nearest Cd (at first 2.65 Å away) moves about 0.35 Å inwards.", "No run was made at a negative charge, since the search stops where PBEsol shows no level of the defect's own for more electrons, so such a state isn't ruled out."]}, "run_times": {"this_property": ["Our DFT code, r²SCAN DFPT permittivity and Born charges with their ground state (8 atoms, 200 k-points, 10×10×10 k-mesh for the density and further k-points of its own for the field's response): 2.1 min on 16 vCPUs (AMD EPYC).", "Our DFT code, RPA@r²SCAN dielectric matrix at one q-point with its ground state (8 atoms, 4 k-points, 761 empty bands, 150 eV screening cutoff): 20 s on 16 vCPUs (AMD EPYC).", "Our DFT code, DD-RSH-CAM single point (8 atoms, 75 k-points): 1.9 min on 16 vCPUs (AMD EPYC).", "Our DFT code, DD-RSH-CAM's screened stand-in single point with band energies (8 atoms, 75 k-points, bands at 1 k-point): 2.1 min on 16 vCPUs (AMD EPYC).", "Our DFT code, r²SCAN single point (8 atoms, 48 k-points): 10 s on 4 vCPUs (AMD EPYC).", "Our DFT code, HSE06 single point with band energies, 2 runs (8 atoms, 75 k-points): 2.0 min (bands at 1 k-point) and 2.0 min (bands at 5 k-points) on 16 vCPUs (AMD EPYC).", "Our DFT code, HSE06 single point (8 atoms, 75 k-points): 82 s on 16 vCPUs (AMD EPYC).", "Our DFT code, r²SCAN single point with band energies (8 atoms, 5×5×5 k-mesh, bands at 4 k-points): 16 s on 4 vCPUs (AMD EPYC).", "Our DFT code, r²SCAN DFPT permittivity and Born charges with their ground state (8 atoms, 48 k-points): 2.9 min on 16 vCPUs (AMD EPYC).", "Our DFT code, r²SCAN DFPT Γ-point phonons with their ground state (8 atoms, 48 k-points): 16 min on 16 vCPUs (AMD EPYC).", "pydefect, finite-size charge corrections, 3 runs: 3 s each on 4 vCPUs (AMD EPYC), summing to 9 s.", "Its runs, timed or not, include those on the perfect crystal, and the semilocal search for the defect's structures."]}}